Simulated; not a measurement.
{"formula": "C10H12N2O10Zn2", "space_group": "P2_1/c", "property": "refractive index and optical absorption", "method": {"name": "r²SCAN+rVV10 by independent particles, moved to HSE06's gap, without excitons, local fields, phonons or spin–orbit coupling", "program": "dft", "known_error": "In our tests on 54 crystals with direct gaps over 1.2 eV, it missed the refractive index measured below the gap by 3% on average, while Abbe numbers were about a quarter too high, and absorption near the edge was often only half the measured."}, "notes": ["The remaining notes are on the crystal's structure and ground state.", "The gap in r²SCAN+rVV10 is typically 20 to 30% too narrow, by our tests."], "caution": "The crystal's structure or ground state is in some doubt; see the notes after the results.", "values": {"refractive_index_at_long_wavelengths": 1.64, "electronic_permittivity": 2.68, "refractive_index_at_589_nm": 1.66, "refractive_index_at_589_nm_by_polarisation": {"at 13° from c": 1.61, "along b": 1.66, "at 55° from a": 1.7}, "birefringence_at_long_wavelengths": 0.081, "birefringence_at_589_nm": 0.088, "abbe_number": 43, "onset_of_direct_absorption_at_1_per_μm_eV": 4.62, "onset_above_band_gap_eV": 0.17, "onset_of_direct_absorption_at_10_per_μm_eV": 5.53, "direct_absorption_at_589_nm_per_μm": 0, "efficiency_of_an_ideal_solar_cell_0.5_μm_thick_by_direct_absorption_percent": 0.0}, "structure": {"cell": {"a": 6.764, "b": 13.719, "c": 9.846, "beta": 131.08}, "sites": [["N", "4e", 0.1075, 0.0682, 0.4594], ["H", "4e", 0.0219, 0.5336, 0.6025], ["H", "4e", 0.2202, 0.0859, 0.8986], ["H", "4e", 0.2699, 0.6215, 0.2316], ["H", "4e", 0.4636, 0.4982, 0.1583], ["H", "4e", 0.3355, 0.7071, 0.4845], ["H", "4e", 0.4515, 0.2109, 0.7994], ["Zn", "4e", 0.284, 0.1852, 0.4129], ["C", "4e", 0.0659, 0.1014, 0.9034], ["C", "4e", 0.1489, 0.5668, 0.1281], ["C", "4e", 0.1381, 0.6616, 0.7633], ["C", "4e", 0.1992, 0.1552, 0.0788], ["C", "4e", 0.2565, 0.4988, 0.088], ["O", "4e", 0.078, 0.7463, 0.7774], ["O", "4e", 0.2001, 0.1159, 0.1946], ["O", "4e", 0.3101, 0.2357, 0.1032], ["O", "4e", 0.3575, 0.6225, 0.8819], ["O", "4e", 0.4819, 0.1921, 0.9084]], "relaxed_in": "r²SCAN+rVV10", "starting_structure": "a measured one from the Crystallography Open Database"}, "ground_state": {"method": "r²SCAN+rVV10", "program": "dft", "energy_above_hull_meV_per_atom": 145, "magnetic_order": "none"}, "notes_on_the_results": {"notes": ["Every transition is moved up by 1.46 eV, which makes the least direct gap 4.47 eV, as in HSE06. The band gap in HSE06 is 4.45 eV, and without phonons nothing is absorbed between the two.", "The transition across r²SCAN+rVV10's least direct gap, at Γ, is forbidden or nearly so: its Kane energy 2|p|²/m is under 0.01 eV. The first transition at that point whose mean Kane energy is 1 eV or more lies 2.28 eV higher.", "Some polarisation reaches 1 per μm at 4.59 eV, and at 4.89 eV all of them do, a spread of 0.30 eV. The first polarisation lies nearly perpendicular to the ab plane and the last at 5° from a, 78° apart. In between, the strongest absorption falls back to 1.1 per μm, at 4.77 eV.", "Up to 11 eV, the mean ε₂, smoothed by 0.1 eV, has 5 peaks, of which the lowest in energy and the most prominent are 1.5 at 5.6 eV, 1.8 at 6.8 eV, 2.8 at 7.6 eV and 2.9 at 8.3 eV.", "The onsets share the error of HSE06's gap. In our tests on crystals other than halides to which it gave 4 to 6 eV, HSE06 missed 14 measured band gaps by 0.4 eV on average, nearly always too narrow, and 28 edges of absorption by as much, either way.", "The remaining notes are on the crystal's structure and ground state.", "Its volume ends 6% smaller than in the measured structure from which it began."]}, "run_times": {"this_property": ["HSE06 single point with band energies (72 atoms, 18 k-points, bands at 7 k-points): 39 s on 32 vCPUs (AMD EPYC).", "r²SCAN+rVV10 single point with independent-particle optics (72 atoms, 24 k-points, 12-point k-mesh for the optics, 316 bands, k·p interpolation between the k-points): 48 s on 16 vCPUs (AMD EPYC).", "r²SCAN+rVV10 single point with independent-particle optics (72 atoms, 24 k-points, 1 k-point for the optics, 100 empty bands): 45 s on 16 vCPUs (AMD EPYC).", "Together these used 46 vCPU-minutes."]}}